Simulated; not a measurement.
{"formula": "EuZnGeS4", "space_group": "Fddd", "property": "relaxed structure and ground state", "method": {"name": "r²SCAN+rVV10", "program": "dft", "in_general": "The crystal is relaxed with density functional theory in a plane-wave PAW code, using r²SCAN+rVV10, with spin. That is r²SCAN, a meta-GGA functional, with the nonlocal rVV10 term for dispersion forces. DFT starts from a learned potential's guess (PET-MAD or PET-OMat) where that lies near the starting structure, and from the starting structure too where the guess goes far. A few collinear magnetic orders are tried wherever a moment survives, and the relaxation keeps the starting symmetry unless such an order lowers it. All this is at 0 K, for perfectly ordered crystals, without zero-point energy, spin–orbit coupling or a Hubbard U.", "caveats": ["r²SCAN can make the volume of a compound of divalent Eu 5% too small. It also binds trivalent Eu too weakly, by about 0.6 eV for each Eu atom beyond its usual error, in our test against measurement.", "The ground state's runs didn't search the filling of the open d or f shell, so a state of lower energy, perhaps with a gap, may have been missed.", "Its measured Zn–S and Ge–S bonds are about equally long, so Zn and Ge are probably mixed in the real crystal. Here they are ordered."]}, "notes": ["r²SCAN can make the volume of a compound of divalent Eu 5% too small. It also binds trivalent Eu too weakly, by about 0.6 eV for each Eu atom beyond its usual error, in our test against measurement."], "caution": "Some of these results are doubtful; see the notes after them.", "values": {"volume_Å3_per_atom": 22.3, "density_g_per_cm3": 4.45, "formation_energy_eV_per_atom": -1.134, "cohesive_energy_eV_per_atom": 4.06, "band_gap_eV": 0.0, "magnetic_order": "ferrimagnetic", "net_spin_moment_μB_per_formula_unit": 3.52, "largest_atomic_spin_moment_μB": 6.8}, "structure": {"origin_choice": 2, "cell": {"a": 12.128, "b": 20.267, "c": 20.318}, "sites": [["Eu", "8a", 0.125, 0.125, 0.125], ["Eu", "8b", 0.125, 0.125, 0.625], ["Eu", "16g", 0.125, 0.125, 0.3701], ["Zn", "32h", 0.0866, 0.2964, 0.2464], ["Ge", "32h", 0.1309, 0.2594, 0.7529], ["S", "32h", 0.0088, -0.0014, 0.9105], ["S", "32h", 0.0059, 0.2506, 0.6674], ["S", "32h", 0.0069, 0.3436, 0.4999], ["S", "32h", 0.0166, 0.0808, 0.751]], "relaxed_in": "r²SCAN+rVV10", "starting_structure": "a measured one from the Crystallography Open Database", "before_relaxation": {"space_group": "Fddd", "origin_choice": 2, "cell": {"a": 12.234, "b": 20.398, "c": 20.682}, "sites": [["Eu", "8a", 0.125, 0.125, 0.125], ["Eu", "8b", 0.125, 0.125, 0.625], ["Eu", "16g", 0.125, 0.125, 0.3732], ["Zn", "32h", 0.0862, 0.3041, 0.2498], ["Ge", "32h", 0.1241, 0.2625, 0.7505], ["S", "32h", 0.0007, 0, 0.9167], ["S", "32h", 0.0013, 0.2503, 0.667], ["S", "32h", 0.0044, 0.345, 0.4991], ["S", "32h", 0.0149, 0.0794, 0.7512]]}}, "measured": ["Measured at 296 K: a = 12.234 Å, b = 20.398 Å and c = 20.682 Å (Chi et al., RSC Advances, 2017; COD 7227463). The relaxed volume is 3.2% smaller. In the measured cell, the relaxed fractional coordinates put every atom within 0.18 Å of its measured place. One Zn atom's 4 nearest S in the measured crystal lie at a mean of 2.28 Å, and in the relaxed one the same atoms lie at a mean of 2.33 Å. Either the calculation or the measurement may be at fault, since published coordinates are often much less sure than the cell."], "notes_on_the_results": {"notes": ["Relaxed EuZnGeS₄: space group Fddd, 56 atoms in the primitive cell, 22.30 Å³ per atom, 4.45 g/cm³", "Neighbours: Eu1 has 8 S at 3.07 Å. Eu2 and Eu3 have 8 S at 2.99 to 3.13 Å. Zn has 4 S at 2.29 to 2.43 Å [ZnS₄, with angles of 96 to 129°]. Ge has 4 S at 2.18 to 2.33 Å [GeS₄ tetrahedron, angles 93 to 122°]. S1 has 2 Zn at 2.30 and 2.31 Å (76° apart) and 2 Eu at 2.99 and 3.07 Å. S2 has 2 Ge at 2.31 and 2.33 Å (87° apart) and 2 Eu at 3.05 and 3.13 Å. S3 and S4 have 1 Ge at 2.18 to 2.21 Å, 1 Zn at 2.29 to 2.43 Å (Ge–S–Zn 106 to 118°) and 2 Eu at 2.99 to 3.07 Å. The shortest Zn–Zn distance is 2.82 Å, Ge–Ge 3.20 Å, Zn–Ge 3.61 Å, Eu–Ge 3.75 Å and Eu–Zn 3.84 Å.", "DFT ends in this structure both from the starting structure and from a learned potential's guess.", "Formation energy: −1.134 eV per atom, from distorted bcc Eu (space group Cmme, antiferromagnetic in r²SCAN+rVV10), hcp Zn (space group P6_3/mmc), Ge (space group Fd-3m) and orthorhombic S₈ (space group Fddd).", "Magnetism: undecided, since the lowest states are too close to rank with confidence. One has opposed spins and no net moment, and the results here are for another, which is ferrimagnetic, with a net moment of 3.52 μB per formula unit (μ₀M = 0.263 T). Spins are opposed in all of the Eu1–Eu3 pairs at 4.98 Å and in none of the Eu2–Eu3 pairs at 5.18 Å. The pairs that S bridges at over 140° are Eu–S–Eu at 5.91 Å (146 to 154°), half opposed. The moments within atomic spheres, whose radii are about 0.4 of each atom's shortest bond and so grow with it, are Eu1 −6.74, Eu2 6.80, Eu3 6.77 μB.", "No state is clearly lower than this one, of those found from 46 collinear starts. On the structure relaxed from parallel spins, rougher runs with fewer k-points give the states these energies in meV per Eu, by the share of pairs that are opposed: all of Eu1–Eu3 at 4.98 Å, none of Eu2–Eu3 at 5.18 Å, half of Eu1–Eu3 at 5.91 Å, half of Eu2–Eu3 at 5.91 Å and none of Eu1–Eu2 at 6.06 Å, −1.6; none of Eu1–Eu3 at 4.98 Å, none of Eu2–Eu3 at 5.18 Å, half of Eu1–Eu3 at 5.91 Å, half of Eu2–Eu3 at 5.91 Å and all of Eu1–Eu2 at 6.06 Å, −1.6; this order (all of Eu1–Eu3 at 4.98 Å, none of Eu2–Eu3 at 5.18 Å, all of Eu1–Eu3 at 5.91 Å, none of Eu2–Eu3 at 5.91 Å and all of Eu1–Eu2 at 6.06 Å), −1.5; all of Eu1–Eu3 at 4.98 Å, all of Eu2–Eu3 at 5.18 Å, all of Eu1–Eu3 at 5.91 Å, all of Eu2–Eu3 at 5.91 Å and none of Eu1–Eu2 at 6.06 Å, −1.4; parallel, 0. With the full k-points, and relaxed only where that promised a gain, this state lies 1.6 meV per Eu below parallel spins. Relaxing this order promised next to no gain, so its structure is the one to which the parallel start relaxed. The list leaves out further states, from −1.5 up.", "Band gap (r²SCAN+rVV10): none, or under 0.05 eV, as the valence and conduction bands touch or nearly do. The density of states at the Fermi level, averaged over about 0.1 eV, is 0.48 per eV per atom. Its spin polarisation is 19%, in favour of the majority spin. But r²SCAN puts europium's filled 4f states too high, which often closes a gap, and makes what is said of the two spins unreliable. The electrons here nearly fill whole bands, so the real crystal may well be a semiconductor."], "on_the_method": {"caveats": ["The density of states at the Fermi level, averaged over about 0.1 eV, is 0.48 per eV per atom. Its spin polarisation is 19%, in favour of the majority spin. But r²SCAN puts europium's filled 4f states too high, which often closes a gap, and makes what is said of the two spins unreliable."]}}, "run_times": {"this_calculation": ["The learned potential PET-OMat, first guess at the structure, which DFT may not use (56 atoms): 8 s on 4 vCPUs (Intel Xeon).", "r²SCAN+rVV10 single point, 52 runs (spin-polarised): from 36 s (56 atoms, 3×3×3 k-mesh, light settings) to 7.9 min (112 atoms, 36 k-points) on 16 vCPUs, summing to 87 min.", "r²SCAN+rVV10 relaxation, 2 runs (56 atoms, spin-polarised): 2.3 min (16 k-points, 5 steps) and 3.8 min (32 k-points, 6 steps) on 16 vCPUs (Intel Xeon).", "r²SCAN+rVV10 single point, with its SCF unconverged, 2 runs (56 atoms, 3×3×3 k-mesh, spin-polarised, light settings): 18 to 26 min each on 16 vCPUs (AMD EPYC).", "r²SCAN+rVV10 single point, 2 runs (56 atoms, 3×3×3 k-mesh, spin-polarised, light settings): 42 to 99 min each on 32 vCPUs.", "r²SCAN+rVV10 single point with band energies (56 atoms, 72 k-points, bands at 46 k-points, spin-polarised): 6.4 min on 16 vCPUs (AMD EPYC).", "Together these used 113 vCPU-hours."]}}